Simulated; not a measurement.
{"formula": "AgAu7Al2", "space_group": "I4/mmm", "property": "orbital make-up of the electronic states", "method": {"name": "r²SCAN, with Löwdin's projections of the states", "program": "our DFT code", "known_error": "In our tests on 61 crystals, our DFT code and VASP agreed within 0.05 eV on a centre and 1 point on a share nine times in ten, but another choice of orbitals often changes a share by 10 to 60% of itself, and typically moves a centre by 0.1 eV, or by 0.3 for an early metal's d and 0.7 for a metal's p."}, "notes": ["Our DFT code projects the states on free atoms' orbitals, made orthogonal by Löwdin's method, and our own script averages over energy, so counts and shares are approximate.", "A shell's centre is the mean energy of the middle 80% of its filled states, over all its element's atoms, and its marks are the means around their 10% and 90% points. Its count includes its share of the bonds, so a formally empty shell has one too.", "Energies are from the Fermi level, and states are counted down to −12 eV, or −17 for Al 3p. A shell may have gaps between its marks, so its centre is a mean and needn't be a level. Weight in a distant band can pull a mark far out, and the centre too.", "Densities of states are of both spins, and are converged to about 5%, except beside narrow peaks and in dips. Those at the Fermi level are averaged over about 0.1 eV, so beside a steep edge they take in its tail.", "These states are calculated without spin–orbit coupling, which would split Au 5d."], "caution": "Some of these results are doubtful; see the notes after them.", "structure": {"cell": {"a": 4.254, "c": 19.924}, "sites": [["Ag", "2a", 0, 0, 0], ["Au", "2b", 0, 0, 0.5], ["Au", "4d", 0, 0.5, 0.25], ["Au", "8g", 0, 0.5, 0.1004], ["Al", "4e", 0, 0, 0.3262]], "relaxed_in": "r²SCAN", "starting_structure": "a calculated one from the Alexandria database"}, "values": {"filled_shells": {"Ag 4d": {"electrons_per_atom": 9.9, "centre_eV": -4.41, "lower_mark_eV": -6.1, "upper_mark_eV": -2.9}, "Au 5d": {"electrons_per_atom": 9.7, "centre_eV": -4.77, "lower_mark_eV": -6.5, "upper_mark_eV": -3.0}, "Al 3p": {"electrons_per_atom": 2.5, "centre_eV": -4.26, "lower_mark_eV": -7.4, "upper_mark_eV": -0.6}}, "states_at_the_fermi_level_per_eV_per_atom": 0.29, "mean_states_per_eV_per_atom_in_ranges_from_the_fermi_level": {"−1.5 to 0 eV": 0.31, "−0.3 to 0 eV": 0.28, "0 to 0.3 eV": 0.28, "0 to 1.5 eV": 0.28}, "shares_at_the_fermi_level_percent": {"Al 3p": 31, "Au 5d": 20, "Ag 4d": 2, "the rest": 47}, "states_at_the_fermi_level_per_eV_per_atom_of_its_element": {"Ag 4d": 0.046, "Au 5d": 0.083, "Al 3p": 0.45}}, "ground_state": {"method": "r²SCAN", "program": "our DFT code", "energy_above_hull_meV_per_atom": 8, "magnetic_order": "none"}, "notes_on_the_results": {"notes": ["Within 1.5 eV of the Fermi level the density of states, per eV and atom and averaged over about 0.1 eV, is highest (0.33) at the lower end of that range. Within 1.5 eV of the Fermi level it is lowest (0.26) at +1.30 eV.", "The rest of the states lies in shells that aren't named, such as most elements' outer s, or in no orbital, as between the atoms. At the Fermi level it is so large that the named shells are a poor description. Most metals' empty p shells aren't projected on, so their neighbours' counts and shares take in part of that weight."]}, "run_times": {"this_property": ["Our DFT code, r²SCAN single point with density of states (10 atoms, 9×9×9 k-mesh, 16×16×16 k-mesh for the density of states): 29 s on 16 vCPUs (AMD EPYC)."]}}